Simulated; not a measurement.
{"formula": "KNa3H4", "space_group": "I4/mmm", "property": "spin–orbit splittings at the band edges", "method": {"name": "r²SCAN with spin–orbit coupling", "program": "dft", "known_error": "In our tests on 11 semiconductors with no atom heavier than tellurium, r²SCAN's split-off energies were typically 5% under the measured ones (in Carrier and Wei, arXiv:cond-mat/0403409), while its gaps are usually too narrow, and its spin splittings have had only one test against measurement (Sakano et al., arXiv:1205.3005)."}, "notes": ["The bands, and so the gap, were made self-consistent with spin–orbit coupling, with no atom moved.", "The crystal has an inversion, which with time reversal keeps every level twofold, so no band's spins are split.", "Coordinates of k are in the reciprocal axes of the conventional cell.", "The remaining notes are on the crystal's structure and ground state.", "The gap in r²SCAN is typically 20 to 30% too narrow, by our tests."], "structure": {"cell": {"a": 5.105, "c": 9.947}, "sites": [["K", "2a", 0, 0, 0], ["Na", "2b", 0, 0, 0.5], ["Na", "4d", 0, 0.5, 0.25], ["H", "4c", 0, 0.5, 0], ["H", "4e", 0, 0, 0.2687]], "relaxed_in": "r²SCAN", "starting_structure": "a calculated one from the Alexandria database"}, "values": {"r²SCAN_gap_without_the_coupling_eV": 3.53, "r²SCAN_gap_with_the_coupling_eV": 3.53, "valence_top_at": "zone-boundary point k = (0.5, 0, 0.5)", "conduction_bottom_at": "zone-boundary point k = (0.5, 0.5, 0)", "valence_spin_splitting_meV": 0, "valence_spin_splitting_coefficient_α_eV_Å": 0, "conduction_spin_splitting_meV": 0, "conduction_spin_splitting_coefficient_α_eV_Å": 0}, "ground_state": {"method": "r²SCAN", "program": "dft", "energy_above_hull_meV_per_atom": 42, "magnetic_order": "none"}, "notes_on_the_results": {"notes": ["Without the coupling, neither edge is a threefold level that lies clear of the other bands, so no split-off energy is given."]}, "run_times": {"this_property": ["r²SCAN+SOC single point with band energies (8 atoms, 75 k-points, with a search for the band edges over many further k-points): 12 s on 16 vCPUs (Intel Xeon)."]}}